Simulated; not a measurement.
{"formula": "NaCoH2BP2O9", "space_group": "P2_1/c", "property": "orbital make-up of the electronic states", "method": {"name": "r²SCAN+U (U = 2.3 eV on Co), with Löwdin's projections of the states", "program": "our DFT code", "known_error": "In our tests on eleven compounds of Cr to Ni, VASP's U, which acts on other orbitals than our DFT code's, gave the d states 1 to 9 points more of the valence edge, in one made the lowest empty state another band's, and moved the d states' centre up by up to 0.4 eV and the anion's p down by up to 0.6 in the five where those were compared, while another choice of orbitals often changes a share by 10 to 60% of itself."}, "notes": ["Our DFT code projects the states on free atoms' orbitals, made orthogonal by Löwdin's method, and our own script averages over energy, so counts and shares are approximate.", "A shell's centre is the mean energy of the middle 80% of its filled states, over all its element's atoms, and its marks are the means around their 10% and 90% points. Its count includes its share of the bonds, so a formally empty shell has one too.", "What a shell has below the lowest energy that is counted, as in the 2s bands of N, O and F, is left out, so its count can be short.", "Energies are from the valence-band top, and states are counted down to −12 eV. A shell may have gaps between its marks, so its centre is a mean and needn't be a level. Weight in a distant band can pull a mark far out, and the centre too.", "The U lowers the filled states of the shell that it acts on and raises the empty ones, so these figures depend on its size.", "The shares of the highest filled and the lowest empty state are means over any states that are degenerate with them. Those within 0.3 eV can differ, since a flatter band nearby can outweigh that state.", "The rest of the states lies in shells that aren't named, such as most elements' outer s, or in no orbital, as between the atoms. Most metals' empty p shells aren't projected on, so their neighbours' counts and shares take in part of that weight.", "The remaining notes are on the crystal's structure and ground state.", "In our tests on oxides, the gap in r²SCAN with a U missed measured ones by 0.5 eV on average, and was about as often too wide as too narrow.", "r²SCAN+U can choose the wrong magnetic order, or give one to a crystal that really has none."], "caution": "The crystal's structure or ground state is in some doubt; see the notes after the results.", "structure": {"cell": {"a": 6.52, "b": 11.348, "c": 9.622, "beta": 107.44}, "sites": [["Na", "4e", 0.0722, 0.187, 0.0527], ["Co", "4e", 0.3815, 0.0758, 0.5992], ["H", "4e", 0.2597, 0.6718, 0.709], ["H", "4e", 0.423, 0.6391, 0.2271], ["B", "4e", 0.2681, 0.5468, 0.3488], ["P", "4e", 0.077, 0.5627, 0.8166], ["P", "4e", 0.4684, 0.1733, 0.9332], ["O", "4e", 0.0324, 0.5481, 0.2748], ["O", "4e", 0.0702, 0.1143, 0.605], ["O", "4e", 0.1046, 0.6557, 0.7014], ["O", "4e", 0.301, 0.5301, 0.9123], ["O", "4e", 0.3065, 0.6441, 0.4541], ["O", "4e", 0.3177, 0.066, 0.9285], ["O", "4e", 0.3642, 0.2248, 0.4835], ["O", "4e", 0.3951, 0.5579, 0.2486], ["O", "4e", 0.4926, 0.6934, 0.7137]], "relaxed_in": "r²SCAN+U (U = 2.3 eV on Co)", "starting_structure": "a calculated one from the Materials Project"}, "values": {"filled_shells": {"Co 3d": {"electrons_per_atom": 7.2, "centre_eV": -2.18, "lower_mark_eV": -5.2, "upper_mark_eV": -0.2}, "H 1s": {"electrons_per_atom": 0.4, "centre_eV": -8.07, "lower_mark_eV": -9.9, "upper_mark_eV": -4.6}, "B 2p": {"electrons_per_atom": 1.1, "centre_eV": -7.43, "lower_mark_eV": -9.8, "upper_mark_eV": -4.3}, "P 3p": {"electrons_per_atom": 1.1, "centre_eV": -6.27, "lower_mark_eV": -9.1, "upper_mark_eV": -3.2}, "O 2p": {"electrons_per_atom": 5.0, "centre_eV": -4.02, "lower_mark_eV": -8.3, "upper_mark_eV": -1.5}}, "shares_within_0.3_eV_of_the_valence_band_top_percent": {"Co 3d": 81, "O 2p": 18, "the rest": 1}, "shares_within_0.3_eV_of_the_conduction_band_bottom_percent": {"Co 3d": 96, "O 2p": 3, "the rest": 1}, "shares_of_the_highest_filled_state_percent": {"Co 3d": 77, "O 2p": 22, "P 3p": 1, "the rest": 1}, "shares_of_the_lowest_empty_state_percent": {"Co 3d": 96, "O 2p": 2, "the rest": 1}, "other_spins_edge_below_the_valence_band_top_eV": 0.51, "other_spins_edge_above_the_conduction_band_bottom_eV": 1.26, "top_and_bottom_have_opposite_spins": false}, "ground_state": {"method": "r²SCAN+U", "program": "our DFT code", "energy_above_hull_meV_per_atom": 0, "magnetic_order": "ferromagnetic", "kind_of_order_is_decided_in_this_method": false}, "notes_on_the_results": {"notes": ["The remaining notes are on the crystal's structure and ground state.", "The magnetic order is undecided, since the lowest states are too close to rank with confidence.", "The electrons with a U may settle in several states, and this is the lowest that a search found in this cell."]}, "run_times": {"this_property": ["Our DFT code, r²SCAN+U single point with density of states (64 atoms, 36 k-points, 270-point k-mesh for the density of states, spin-polarised): 6.2 min on 16 vCPUs (AMD EPYC)."]}}